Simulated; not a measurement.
{"formula": "GaTi5S8", "space_group": "C2/m", "property": "electric field gradients and quadrupole couplings", "method": {"name": "r²SCAN", "program": "dft", "known_error": "In our tests on 74 crystals, none a known magnet or with a U, 83 quadrupole couplings lay typically 10% from the measured ones, but small ones can be far off, and in four salts with nearly degenerate d orbitals Fe's Mössbauer splittings were mostly 1.6 to 3 times too large."}, "notes": ["The gradients are for atoms at rest. Vzz is the tensor's principal value of largest size. A coupling is the size of eQVzz/h, for the isotope's tabulated quadrupole moment Q (Stone, IAEA, INDC(NDS)-0833, 2021). A site's number counts its element's sites in the structure's order.", "The gradients are those of the magnetic state, whose order, uneven filling of the orbitals or slight distortion can give a site a gradient or an asymmetry that the structure's symmetry forbids. Where it makes a site's atoms differ, the largest is given. An NQR line leaves out the hyperfine field of that order, which would split it.", "The remaining notes are on the crystal's structure and ground state.", "Without a U, r²SCAN can turn an insulating sulfide or selenide with moments into a metal, as r²SCAN did GaV₄S₈ in our tests, though most such metals had no gap in HSE06 either.", "r²SCAN can give a metal moments that are too large, or that the real one lacks, and can choose the wrong order."], "caution": "Some of these results are doubtful; see the notes after them.", "values": {"sites": {"Ga": {"Vzz_1e21_V_per_m2": -1.46, "asymmetry": 0.87, "Vzz_axis": "along b (towards a neighbouring Ga)", "isotope": "69Ga", "quadrupole_coupling_size_MHz": 6.03, "highest_NQR_line_MHz": 3.37}, "Ti1": {"Vzz_1e21_V_per_m2": -2.59, "asymmetry": 0.27, "isotope": "49Ti", "quadrupole_coupling_size_MHz": 15.5, "highest_NQR_line_MHz": 3.29}, "Ti2": {"Vzz_1e21_V_per_m2": -3.1, "asymmetry": 0.05, "isotope": "49Ti", "quadrupole_coupling_size_MHz": 18.5, "highest_NQR_line_MHz": 3.96}, "Ti3": {"Vzz_1e21_V_per_m2": -1.8, "asymmetry": 0.78, "isotope": "49Ti", "quadrupole_coupling_size_MHz": 10.7, "highest_NQR_line_MHz": 2.15}, "S1": {"Vzz_1e21_V_per_m2": 1.19, "asymmetry": 0.67, "isotope": "33S", "quadrupole_coupling_size_MHz": 2.0, "highest_NQR_line_MHz": 1.07}, "S2": {"Vzz_1e21_V_per_m2": -2.59, "asymmetry": 0.17, "isotope": "33S", "quadrupole_coupling_size_MHz": 4.34, "highest_NQR_line_MHz": 2.18}, "S3": {"Vzz_1e21_V_per_m2": 0.8, "asymmetry": 0.96, "isotope": "33S", "quadrupole_coupling_size_MHz": 1.34, "highest_NQR_line_MHz": 0.764}, "S4": {"Vzz_1e21_V_per_m2": 0.32, "asymmetry": 0.32, "isotope": "33S", "quadrupole_coupling_size_MHz": 0.536, "highest_NQR_line_MHz": 0.273}}}, "structure": {"cell": {"a": 17.687, "b": 3.427, "c": 8.873, "beta": 104.71}, "sites": [["Ga", "2a", 0, 0, 0], ["Ti", "2d", 0, 0.5, 0.5], ["Ti", "4i", 0.1617, 0, 0.4888], ["Ti", "4i", 0.2071, 0, 0.8513], ["S", "4i", 0.0761, 0, 0.6636], ["S", "4i", 0.2588, 0, 0.3326], ["S", "4i", 0.3394, 0, 0.0037], ["S", "4i", 0.4138, 0, 0.6767]], "relaxed_in": "r²SCAN", "starting_structure": "a guess, made by putting other elements into another crystal's structure, and relaxing or resizing it with learned potentials"}, "ground_state": {"method": "r²SCAN", "program": "dft", "energy_above_hull_meV_per_atom": 78, "magnetic_order": "antiferromagnetic"}, "notes_on_the_results": {"notes": ["By Löwdin's projections, Ga's p orbital along the axis of Vzz holds 0.33 electrons, and the two across it 0.27 each on average. These counts move charge from anions to cations, so they compare only between sites with like neighbours, and to about 0.03 electron. In our tests an imbalance of under 0.2 electron followed the gradient poorly.", "At Ti1, Ti2, Ti3, S1, S2, S3 and S4, a coarser mesh of k-points may change the gradient by up to a quarter, or by 0.04 × 10²¹ V/m² where it is small.", "Where the asymmetry is near 1, Vzz's sign and axis say little.", "The remaining notes are on the crystal's structure and ground state.", "Another structure of this formula, one built by analogy with a form of InTi₅S₈, in space group Cm, lies 7 meV per atom below the crystal."]}, "run_times": {"this_property": ["r²SCAN single point with electric field gradients, 2 runs (28 atoms, spin-polarised): 53 s (225 k-points) and 85 s (96 k-points) on 16 vCPUs.", "r²SCAN single point (28 atoms, 225 k-points, spin-polarised): 2.4 min on 16 vCPUs (Intel Xeon).", "Together these used 75 vCPU-minutes."]}}